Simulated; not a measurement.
{"formula": "FeTiTe3", "space_group": "P2_1/m", "property": "band gap", "method": {"name": "HSE06, without phonons or spin–orbit coupling, but for the values that name the coupling", "program": "dft", "known_error": "In our tests on 44 magnetic insulators of 3d metals, HSE06 missed the measured gap, mostly an edge of absorption, by 0.7 eV on average, and was usually too wide."}, "notes": ["Whether the gap is direct is judged in the zone of the magnetic cell, which is twice as large as the crystal's primitive cell and folds its bands.", "HSE06 can open a false gap in a magnetic chalcogenide, pnictide or intermetallic compound of V, Cr, Fe, Co or Ni that is really a metal, or make a real gap far too wide: in one of our tests three times the measured one.", "That is with the moments along c, and is only an estimate, since a magnet's band edges may be other states in the two methods.", "The remaining notes are on the crystal's structure and ground state.", "r²SCAN's large moments can open a gap in a chalcogenide or pnictide of Fe, Co or Ni that is really a metal, as FeSe is, though a real gap may also be over twice as wide.", "r²SCAN+rVV10 can choose the wrong magnetic order, or give one to a crystal that really has none."], "caution": "The crystal's structure or ground state is in some doubt; see the notes after the results.", "values": {"band_gap_eV": 0.54, "gap_type": "indirect", "least_direct_gap_eV": 0.62, "band_gap_with_spin_orbit_eV": 0.52}, "structure": {"cell": {"a": 7.353, "b": 3.84, "c": 10.499, "beta": 113.94}, "sites": [["Fe", "2e", 0.0283, 0.25, 0.4177], ["Ti", "2e", 0.9706, 0.25, 0.8405], ["Te", "2e", 0.2238, 0.25, 0.6859], ["Te", "2e", 0.2971, 0.25, 0.3245], ["Te", "2e", 0.7552, 0.25, 0.9997]], "relaxed_in": "r²SCAN+rVV10", "starting_structure": "a calculated one from the Alexandria database"}, "ground_state": {"method": "r²SCAN+rVV10", "program": "dft", "energy_above_hull_meV_per_atom": 31, "band_gap_eV": 0.09, "band_gap_with_spin_orbit_eV": 0.07, "magnetic_order": "antiferromagnetic"}, "notes_on_the_results": {"notes": ["The gap with spin–orbit coupling is HSE06's, less the 0.02 eV that the coupling takes from the gap in r²SCAN+rVV10 on this structure.", "The coupling changes the ground state's gap by at most a third, and on average narrows its direct gaps by under a third of the least one, so the bands are taken not to be inverted by it.", "The remaining notes are on the crystal's structure and ground state.", "In its magnetic order, a distortion strains the crystal by up to 2.1% and shifts atoms by up to 0.09 Å, which is averaged out in the structure that is given.", "The ground state's band edges weren't searched for again with spin–orbit coupling, so its gap with that may be too wide."]}, "run_times": {"this_property": ["HSE06 single point with band energies, 3 runs (20 atoms, 18 k-points, spin-polarised): from 77 s to 97 s (both of those: bands at 10 k-points) on 32 vCPUs, summing to 4.5 min.", "PBEsol+U single point, 6 runs (20 atoms, 8 k-points, spin-polarised): 18 to 40 s each on 4 vCPUs, summing to 2.9 min.", "PBEsol+U search for the lowest filling of the orbitals (20 atoms, 8 k-points, spin-polarised, light settings): 11 min on 4 vCPUs (Intel Xeon).", "Together these used 3.3 vCPU-hours."]}}